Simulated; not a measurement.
{"formula": "MgAlCrO4", "space_group": "Imma", "property": "Raman spectrum", "method": {"name": "harmonic modes at Γ, from force constants by displacements in r²SCAN+U, and Raman tensors by perturbation theory in PBEsol, with Placzek's formula for a powder's areas at 532 nm and 300 K, off resonance", "program": "The DFT code, with our own scripts for the modes, their symmetries and their areas", "known_error": "In our tests on 11 magnets with a gap, ten of them with a U, half of 62 measured Raman lines were met within 1.2%, and nine in ten within 3.8%."}, "notes": ["Strongest means of largest area. Widths aren't calculated, and a narrow line may stand taller.", "At third order the DFT code takes a magnet only in a GGA without a U, whose gap is usually far too narrow, and the response may then be several times too large. So the lines' areas, the permittivity and any longitudinal frequency are unsettled, and nothing that rests on them counts as a value.", "Only a few kinds of bond are examined in naming a mode's motion, so it may also stretch others.", "Scattering by magnons is left out.", "The remaining notes are on the crystal's structure and ground state.", "In our tests on oxides, the gap in r²SCAN with a U missed measured ones by 0.5 eV on average, and was about as often too wide as too narrow.", "r²SCAN+U can choose the wrong magnetic order, or give one to a crystal that really has none."], "caution": "Some of these results are doubtful; see the notes after them.", "values": {"lines_allowed_by_symmetry": 15, "strongest_line_cm-1": null, "strongest_line_percent_of_area": null, "strongest_line_efficiency_1e-9_per_cm_per_sr": null, "total_efficiency_1e-9_per_cm_per_sr": null, "lines": [{"frequency_cm-1": 290, "symmetry": "B3g", "area_percent_of_strongest": null, "kinetic_energy_and_motion": "Mg 66%, O 34%"}, {"frequency_cm-1": 304, "symmetry": "B2g", "area_percent_of_strongest": null, "kinetic_energy_and_motion": "Mg 66%, O 34%"}, {"frequency_cm-1": 313, "symmetry": "Ag", "area_percent_of_strongest": null, "kinetic_energy_and_motion": "Mg 72%, O 28%"}, {"frequency_cm-1": 341, "symmetry": "B1g", "area_percent_of_strongest": null, "kinetic_energy_and_motion": "O 100%; stretches Al–O"}, {"frequency_cm-1": 387, "symmetry": "B2g", "area_percent_of_strongest": null, "kinetic_energy_and_motion": "O 88%"}, {"frequency_cm-1": 412, "symmetry": "B3g", "area_percent_of_strongest": null, "kinetic_energy_and_motion": "O 93%"}, {"frequency_cm-1": 434, "symmetry": "Ag", "area_percent_of_strongest": null, "kinetic_energy_and_motion": "O 97%"}, {"frequency_cm-1": 465, "symmetry": "B1g", "area_percent_of_strongest": null, "kinetic_energy_and_motion": "O 100%"}, {"frequency_cm-1": 537, "symmetry": "B3g", "area_percent_of_strongest": null, "kinetic_energy_and_motion": "O 76%, Mg 24%; stretches Mg–O"}, {"frequency_cm-1": 559, "symmetry": "B2g", "area_percent_of_strongest": null, "kinetic_energy_and_motion": "O 87%"}, {"frequency_cm-1": 559, "symmetry": "Ag", "area_percent_of_strongest": null, "kinetic_energy_and_motion": "O 80%, Mg 20%; stretches Mg–O"}, {"frequency_cm-1": 638, "symmetry": "Ag", "area_percent_of_strongest": null, "kinetic_energy_and_motion": "O 95%"}, {"frequency_cm-1": 638, "symmetry": "B2g", "area_percent_of_strongest": null, "kinetic_energy_and_motion": "O 92%; stretches Mg–O"}, {"frequency_cm-1": 643, "symmetry": "B3g", "area_percent_of_strongest": null, "kinetic_energy_and_motion": "O 97%"}, {"frequency_cm-1": 721, "symmetry": "Ag", "area_percent_of_strongest": null, "kinetic_energy_and_motion": "O 100%; stretches Mg–O"}], "optical_modes_by_where_symmetry_allows_them": {"Raman": "5Ag + 2B1g + 4B2g + 4B3g", "infrared": "8B1u + 6B2u + 6B3u", "neither Raman nor infrared": "4Au"}, "mean_electronic_permittivity_in_PBEsol": null}, "structure": {"cell": {"a": 5.765, "b": 5.825, "c": 8.265}, "sites": [["Mg", "4e", 0, 0.25, 0.6254], ["Al", "4c", 0.25, 0.25, 0.25], ["Cr", "4a", 0, 0, 0], ["O", "8h", 0, 0.0296, 0.2412], ["O", "8i", 0.2331, 0.25, 0.0198]], "relaxed_in": "r²SCAN+U (U = 1 eV on Cr)", "starting_structure": "a calculated one, made by putting other elements into a structure from the Materials Project or the Crystallography Open Database and relaxing it with the learned potential PET-OMat"}, "ground_state": {"method": "r²SCAN+U", "program": "dft", "energy_above_hull_meV_per_atom": 2, "magnetic_order": "antiferromagnetic"}, "notes_on_the_results": {"notes": ["By the unsettled areas, the line of largest area, at 638 cm⁻¹ and of symmetry Ag, has an efficiency of 58.2 × 10⁻⁹ per cm and steradian, and 33% of the area of all the lines. Together, they have 175 × 10⁻⁹ per cm and steradian.", "In the vibration at 638 cm⁻¹, with the largest move of an atom taken as 0.1 Å, the first-order changes of length include +0.02 to +0.07 Å for Al–O (1.91 to 1.93 Å long, and changing most at 1.93), −0.10 to +0.08 Å for Mg–O (1.95 to 1.97 Å long) and −0.06 to −0.02 Å for Cr–O (1.99 to 2.00 Å long).", "For the three strongest lines by the unsettled areas, the sites with at least 15% of the kinetic energy are: O1 (53%) and O2 (42%) in the Ag line at 638 cm⁻¹; O2 (52%) and O1 (48%) in the Ag line at 721 cm⁻¹; O1 (49%), O2 (31%) and Mg (20%) in the Ag line at 559 cm⁻¹. An element's sites are numbered in the structure's order.", "With a least direct gap of only 2.08 eV in PBEsol, the Raman strengths are rough, and in our test a gap of 1.2 eV gave ZnO the wrong strongest line. They grow fast as a gap narrows, so any error in the gap shows in them, and a laser of 2.33 eV that is near the real gap, or above it, gives other strengths, by resonance.", "A separate calculation of its harmonic spectrum, by frozen waves, found no imaginary mode at its own wavevectors."]}, "run_times": {"this_property": ["r²SCAN+U finite-difference Γ-point phonons with their ground state (28 atoms, 36 k-points, spin-polarised): 3.4 min on 16 vCPUs (Intel Xeon).", "PBEsol single point (28 atoms, 36 k-points, spin-polarised): 5 s on 4 vCPUs (AMD EPYC).", "PBEsol single point (28 atoms, 150 k-points, spin-polarised): 19 s on 16 vCPUs (Intel Xeon).", "PBEsol DFPT Raman tensors and χ⁽²⁾ with their ground state (28 atoms, 48 k-points, 4×4×4 k-mesh for the field's response in a reduced basis, spin-polarised): 16 min on 16 vCPUs (Intel Xeon).", "PBEsol single point with band energies, 2 runs (28 atoms, 150 k-points, spin-polarised): 19 s (bands at 26 k-points) and 24 s (bands at 72 k-points) on 16 vCPUs (Intel Xeon).", "Together these used 5.3 vCPU-hours."]}}